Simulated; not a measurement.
{"formula": "Sr2Fe2OS2F2", "space_group": "I4/mmm", "property": "relaxed structure and formation energy", "method": {"name": "r²SCAN", "program": "dft", "known_error": "On oxides and halides in our tests, it missed measured formation enthalpies by 0.07 eV per atom and volumes by 1% on average. Its competing phases and elements may have used any of our builds. Put on one zero, their energies agreed within 0.13 meV per atom in nine of ten, but about one magnetic run in fifty ended in another state."}, "notes": ["A learned potential took the relaxation's first steps, and DFT finished it. No distortion of lower symmetry was looked for, except any that an order of spins or orbitals brings, so the crystal may be unstable against one.", "The hull is built from a list of measured and predicted phases of these elements, in the same method. Most of those were relaxed by a learned potential and then loosely by DFT, which in a few left the potential's cell as it was.", "In our tests the cohesive energies of 22 transition metals missed by 0.4 eV per atom on average, and a compound carries its elements' errors in proportion.", "Our list of phases has no other structure of this formula, so none was compared.", "Its gap is called direct or indirect in the zone of the magnetic cell, which is 4 times as large as the crystal's primitive cell and folds its bands.", "r²SCAN can choose the wrong magnetic order, or give one to a crystal that really has none."], "caution": "Some of these results are doubtful; see the notes after them.", "values": {"formation_energy_eV_per_atom": -2.382, "energy_above_hull_meV_per_atom": 23, "cohesive_energy_eV_per_atom": 4.99, "band_gap_eV": 0.61, "gap_is_direct": true, "least_direct_gap_eV": 0.61, "density_g_per_cm3": 4.62, "volume_Å3_per_atom": 16.18, "magnetic_order": "antiferromagnetic", "kind_of_order_is_decided_in_this_method": true, "net_moment_μB_per_formula_unit": 0.0, "dimensions_of_bonding": 3, "is_polar": false, "nearest_neighbours_Å": {"Fe–O": 2.01, "Sr–F": 2.47, "Fe–S": 2.62}, "neighbours": {"Sr": "4 F at 2.47 Å, 1 O at 3.09 Å and 4 S at 3.17 Å", "Fe": "2 O at 2.01 Å (180° apart), 4 S at 2.62 Å and 4 Fe at 2.84 Å [FeO₂S₄ octahedron, angles 80 to 100°]", "O": "4 Fe at 2.01 Å and 2 Sr at 3.09 Å", "S": "4 Fe at 2.62 Å and 4 Sr at 3.17 Å", "F": "4 Sr at 2.47 Å"}, "shortest_distances_of_other_pairs_Å": {"Sr–Fe": 3.68}, "lowest_mixture_of_other_formulas": [{"formula": "SrFe2OS2", "space_group": "Pmmn", "share_of_atoms": 0.667, "formation_energy_eV_per_atom": -1.488, "structure_is_from": "the Materials Project"}, {"formula": "SrF2", "space_group": "Fm-3m", "share_of_atoms": 0.333, "formation_energy_eV_per_atom": -4.24, "structure_is_from": "the Materials Project"}], "energy_above_that_mixture_meV_per_atom": 23}, "measured": ["Measured at an unlisted temperature: a = 4.040 Å and c = 17.998 Å (Kabbour et al., Journal of the American Chemical Society, 2008; COD 4107934). The relaxed volume is 0.9% smaller. In the measured cell, the relaxed fractional coordinates put every atom within 0.02 Å of its measured place.", "The measured magnetic order is antiferromagnetic, two-k, with (1/2, 0, 1/2) and (0, 1/2, 1/2), at 12 to 20 K, by neutron diffraction, on a powder (Zhao et al., arXiv:1301.5056, 2013).", "The measured ordered moment of its Fe atoms is 3.3 ± 0.1 μB, taking the structure to be a non-collinear two-k one, at 12 to 20 K, by neutron diffraction, on a powder (Zhao et al., arXiv:1301.5056, 2013).", "The measured Néel temperature is 106 K, by magnetisation measurement, on a polycrystal (Zhao et al., arXiv:1301.5056, 2013).", "The measured direction of the moments is in the basal plane, along each Fe atom's bonds to O, at 12 to 20 K, by neutron diffraction, on a powder (Zhao et al., arXiv:1301.5056, 2013).", "The measured hyperfine field of its Fe atoms is 20.65 T, at a low temperature, by Mössbauer spectroscopy (quoted by Günther et al., arXiv:1404.0249, 2014).", "A real order can be non-collinear, or repeat over a longer distance than any of the few arrangements that are calculated.", "An ordered moment that is measured by neutrons includes the orbital part, and in an antiferromagnet is lowered by zero-point fluctuations of the spins, while a calculated one is the spin within a sphere.", "Measured: volume 16.32 Å³/atom (293 K, diffraction)."], "structure": {"cell": {"a": 4.013, "c": 18.081}, "sites": [["Sr", "4e", 0, 0, 0.1708], ["Fe", "4c", 0, 0.5, 0], ["O", "2a", 0, 0, 0], ["S", "4e", 0, 0, 0.4071], ["F", "4d", 0, 0.5, 0.25]], "relaxed_in": "r²SCAN", "before_relaxation": {"source": "a measured one from the Crystallography Open Database", "space_group": "I4/mmm", "cell": {"a": 4.04, "c": 17.998}, "sites": [["Sr", "4e", 0, 0, 0.171], ["Fe", "4c", 0, 0.5, 0], ["O", "2a", 0, 0, 0], ["S", "4e", 0, 0, 0.4062], ["F", "4d", 0, 0.5, 0.25]]}}, "notes_on_the_results": {"notes": ["Through its 1 O, 4 S and 4 F, Sr shares faces with 4 Sr and 4 Fe, edges with 4 Sr, and corners with 5 Sr and 8 Fe. Through its 2 O and 4 S, Fe shares faces with 4 Sr and 4 Fe, edges with 2 Fe, and corners with 8 Sr and 2 Fe (Fe–O–Fe 180°).", "The formation energy is relative to fcc Sr (ferromagnetic in r²SCAN, unlike the real metal; the moments lower that metal by about 8 meV per Sr atom), ferromagnetic bcc Fe, O₂ molecules, orthorhombic S₈ and F₂ molecules.", "The relaxed crystal is itself among the listed phases, one from the Materials Project, and the Materials Project or the COD lists a sample in its space group.", "Without a U, the gap in r²SCAN of a compound with moments on an open d shell can be several times too narrow."]}, "run_times": {"relaxation_and_ground_state": ["r²SCAN single point, 4 runs (9 atoms, spin-polarised): from 9 s (64 k-points) to 52 s (576 k-points, light settings) on 4 vCPUs (AMD EPYC), summing to 2.3 min.", "r²SCAN single point (18 atoms, 196 k-points, spin-polarised, light settings): 17 s on 16 vCPUs (AMD EPYC).", "r²SCAN relaxation (9 atoms, 243 k-points, spin-polarised, 7 steps): 35 s on 16 vCPUs (AMD EPYC).", "r²SCAN single point, 3 runs (9 atoms, 400 k-points, light settings): from 7 s to 18 s (spin-polarised) on 4 vCPUs (AMD EPYC), summing to 37 s.", "r²SCAN single point, 8 runs (spin-polarised): from 7 s (18 atoms, 196 k-points, light settings) to 33 s (36 atoms, 144 k-points, light settings) on 16 vCPUs (AMD EPYC), summing to 2.6 min.", "r²SCAN relaxation, 2 runs (18 atoms, spin-polarised): 17 s (128 k-points, 5 steps) and 26 s (80 k-points, 7 steps) on 16 vCPUs (AMD EPYC).", "r²SCAN single point with band energies, 3 runs (36 atoms, 75 k-points, spin-polarised): from 36 s (bands at 25 k-points) to 83 s (bands at 108 k-points) on 16 vCPUs (AMD EPYC), summing to 2.7 min.", "Together these used 2.0 vCPU-hours."]}}